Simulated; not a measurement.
{"formula": "ZnSnSb2", "space_group": "I-42d", "property": "point defect", "of": {"defect": "Sb vacancy"}, "method": {"name": "r²SCAN+rVV10 supercell at one k-point, searched from several starting structures in PBEsol, corrected for its size, and set against HSE06's band edges", "program": "VASP 6.6.1, with our DFT code for the band edges and the permittivity, and pydefect 0.10.1 for the correction", "known_error": "Seven anion vacancies' levels were 0.6 eV from measured ones on average; formation energies were 0.5 eV off for Schottky and Frenkel pairs, nearly all in halides, and a like calculation of neutral oxygen vacancies was 0.8 eV off."}, "notes": ["Charges from +3 to −1 were calculated, in a supercell of 48 atoms whose images lie 11.8 Å apart. There, at one mean-value k-point, away from Γ, VASP relaxed twelve defect structures with PBEsol, and then, with r²SCAN+rVV10, the best at each charge that the defect held. A relaxation stops, often at its first step in the second functional, once it is predicted to gain under 4 meV more in the first or 8 meV in the second, and that gain is counted. One that runs out of steps may have up to 50 meV left. The size correction (after Kumagai and Oba) uses a static permittivity of 15.2 to 15.4 by axis, from our DFT code's perturbation theory with r²SCAN. That functional gives this crystal a direct gap of only 0.26 eV, so the permittivity is a rough one, from a coarse k-mesh that avoids the points of high symmetry.", "The remaining notes are on the crystal's structure and ground state.", "With spin–orbit coupling a gap in r²SCAN+rVV10 is usually too narrow, so it needn't be nearer the real one than the gap without."], "caution": "Some of these results are doubtful; see the notes after them.", "values": {"host_band_gap_eV": 0.57, "stable_charges": [0, -1], "transition_levels": [{"charges": "0/-1", "above_valence_band_eV": 0.02, "below_conduction_band_eV": 0.56, "kind": "shallow acceptor"}], "formation_energy_with_fermi_level_at_valence_band_top_eV": {"0": 1.67, "-1": 1.69}, "formation_energy_with_fermi_level_in_mid_gap_eV": 1.4, "growth_for_these_energies": {"favours_the_defect": "most", "chemical_potentials_from_elements_at_0_K_eV": {"Sb": -0.17}, "in_equilibrium_with": ["elemental Sn", "elemental Zn"]}, "opposite_growth": {"chemical_potentials_from_elements_at_0_K_eV": {"Sb": 0.0}, "in_equilibrium_with": ["elemental Sb"], "adds_to_formation_energy_eV": 0.17}}, "structure": {"cell": {"a": 6.277, "c": 12.607}, "sites": [["Zn", "4a", 0, 0, 0], ["Sn", "4b", 0, 0, 0.5], ["Sb", "8d", 0.2234, 0.25, 0.125]], "relaxed_in": "r²SCAN+rVV10", "starting_structure": "a calculated one from the Materials Project"}, "ground_state": {"method": "r²SCAN+rVV10", "program": "our DFT code", "energy_above_hull_meV_per_atom": 0, "magnetic_order": "none"}, "notes_on_the_results": {"notes": ["Aligned by the mean electrostatic potential, HSE06's valence-band top lies 0.15 eV below r²SCAN+rVV10's, and its conduction-band bottom 0.19 eV above r²SCAN+rVV10's, whose gap is 0.24 eV with the supercell's settings. Spin–orbit coupling is left out, and may narrow that gap by up to a few tenths of an eV. Unless it is said below, a deep level stays put while those edges move, so its depth changes by that edge's shift.", "The level (0/−1) is shallow: no deeper state of its hole was found by a search that began in PBEsol, and a hydrogen-like model with a calculated band mass of 0.28 free-electron masses binds it by roughly 0.016 eV.", "At a charge of −1, its 2 nearest Zn (at first 2.63 Å away) move about 0.45 Å outwards, and its 2 nearest Sn (at first 2.82 Å away) move about 0.6 Å inwards.", "These numbers aren't settled, and are only for information. With the Fermi level at the valence-band top, the formation energy came out at 2.23 eV at a charge of +1.", "The remaining notes are on the crystal's structure and ground state.", "In r²SCAN+rVV10, a gap as narrow as this crystal's is often half the real one, or less."]}, "run_times": {"this_property": ["Our DFT code, r²SCAN single point, 2 runs (8 atoms): 7 s (36 k-points) and 10 s (147 k-points) on 4 vCPUs (AMD EPYC).", "Our DFT code, r²SCAN single point with band energies, 5 runs (8 atoms): from 10 s (75 k-points, bands at 4 k-points) to 23 s (5×5×5 k-mesh, bands at 61 k-points) on 4 vCPUs (AMD EPYC), summing to 68 s.", "Our DFT code, HSE06 single point with band energies, 2 runs (8 atoms, 75 k-points, bands at 3 k-points): 73 s to 1.9 min each on 16 vCPUs (AMD EPYC).", "Our DFT code, r²SCAN DFPT permittivity and Born charges with their ground state (8 atoms, 32 k-points): 4.1 min on 4 vCPUs (AMD EPYC).", "Our DFT code, r²SCAN DFPT Γ-point phonons with their ground state (8 atoms, 32 k-points): 21 min on 4 vCPUs (AMD EPYC).", "pydefect, finite-size charge corrections, 11 runs: 2 s each on 4 vCPUs (AMD EPYC), summing to 22 s.", "Its runs, timed or not, include those on the perfect crystal, and any on an element, but not those behind its hull of competing phases."]}}